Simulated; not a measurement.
{"series": "Reduction of Mo(VI) with 2 × L, at a net charge of −2, to Mo(V), with a proton for each electron", "what_changes": "the ligand L", "about": "These values are gathered from the members' own records, and the series may have further members that aren't given here. A pair of members is compared in the methods that have both. The methods disagree on it if two put it in opposite orders, each by more than any stated margin, and it's otherwise too close to tell if one is within that margin. Signs are counted likewise. A percentage is null where the mean size is within the margin. Agreement between methods doesn't show that they're right.", "quantities": [{"quantity": "standard potential against the hydrogen electrode, in V, with 12 outer waters", "methods_and_checks": ["Single points in def2-TZVPD and SMD water, with any CCSD(T) in a local approximation (DLPNO) and near its basis limit, on B3LYP-D4's structures and vibrations of the lowest forms that a learned potential proposed, at 25 °C. Any CCSD(T) has ωB97M-V's outer waters. All methods share their arrangements, which scatter by about 6 kJ/mol a solute, so small differences between members may be chance. Against 76 potentials that were measured, or follow from measured constants, ωB97M-V's values with 12 outer waters were 0.20 V off on average (34% of their mean size), with a mean error of +0.12. The other methods' average misses were: PBE0-D3(BJ) 0.19, r²SCAN-D4 0.31, CCSD(T) 0.08 (on 12). Between like-charged cases that differ only in the ion or the ligand, the 104 changes were off by 35% of their measured mean size, and 96% of the 83 of 0.2 V or more had the right sign. Within one oxidation state, the 46 changes were off by 14% of their measured mean size, and 100% of the 35 of 0.2 V or more had the right sign. The check of ωB97M-V, whose marks were 0.3 V, 50% and 85%, was passed."], "members": [{"member": "chloride", "note": "[MoO₃Cl₂(H₂O)]²⁻ + H⁺ + e⁻ ⇌ [MoOCl₂(OH)₃]²⁻.", "ωB97M-V": 0.22, "PBE0-D3(BJ)": 0.08, "r²SCAN-D4": -0.24}, {"member": "fluoride", "note": "[MoO₃F₂(H₂O)]²⁻ + H⁺ + e⁻ ⇌ [MoOF₂(OH)₃]²⁻.", "ωB97M-V": 0.19, "PBE0-D3(BJ)": 0.01, "r²SCAN-D4": -0.37}], "agreement": {"margin": 0.05, "all methods": {"on_each_member's_sign": {"agree": 0, "disagree": 2}, "on_each_pair's_order": {"agree": 0, "disagree": 0, "too_close_to_tell": 1}}, "PBE0-D3(BJ) against ωB97M-V": {"on_each_member's_sign": {"agree": 1, "disagree": 0, "too_close_to_tell": 1}, "on_each_pair's_order": {"agree": 0, "disagree": 0, "too_close_to_tell": 1}, "mean_difference": -0.16, "mean_absolute_difference_as_percent_of_the_mean_size": 78.0, "mean_absolute_difference_in_changes_between_members_as_percent_of_their_mean_size": null}, "r²SCAN-D4 against ωB97M-V": {"on_each_member's_sign": {"agree": 0, "disagree": 2}, "on_each_pair's_order": {"agree": 0, "disagree": 0, "too_close_to_tell": 1}, "mean_difference": -0.51, "mean_absolute_difference_as_percent_of_the_mean_size": 248.8, "mean_absolute_difference_in_changes_between_members_as_percent_of_their_mean_size": null}}}, {"quantity": "standard potential against the hydrogen electrode, in V, with no outer waters", "methods_and_checks": ["Single points in def2-TZVPD and SMD water, with any CCSD(T) in a local approximation (DLPNO) and near its basis limit, on B3LYP-D4's structures and vibrations of the lowest forms that a learned potential proposed, at 25 °C. Each species' form was chosen by ωB97M-V, allowing for outer waters, and so needn't be its lowest without them, or in another method. Against 76 potentials that were measured, or follow from measured constants, ωB97M-V's values with no outer waters were 0.47 V off on average (83% of their mean size), with a mean error of +0.43. The other methods' average misses were: PBE0-D3(BJ) 0.36, r²SCAN-D4 0.27, LC-ωPBE-D3(BJ) 0.44, CCSD(T) 0.29 (on 12). Between like-charged cases that differ only in the ion or the ligand, the 104 changes were off by 29% of their measured mean size, and 99% of the 83 of 0.2 V or more had the right sign. Within one oxidation state, the 46 changes were off by 18% of their measured mean size, and 100% of the 35 of 0.2 V or more had the right sign. The check of ωB97M-V, whose marks were 0.3 V, 50% and 85%, was missed."], "members": [{"member": "chloride", "note": "[MoO₃Cl₂(H₂O)]²⁻ + H⁺ + e⁻ ⇌ [MoOCl₂(OH)₃]²⁻.", "ωB97M-V": 0.17, "PBE0-D3(BJ)": 0.01, "r²SCAN-D4": -0.31, "LC-ωPBE-D3(BJ)": 0.26}, {"member": "fluoride", "note": "[MoO₃F₂(H₂O)]²⁻ + H⁺ + e⁻ ⇌ [MoOF₂(OH)₃]²⁻.", "ωB97M-V": 0.17, "PBE0-D3(BJ)": -0.02, "r²SCAN-D4": -0.38, "LC-ωPBE-D3(BJ)": 0.26}], "agreement": {"margin": 0.05, "all methods": {"on_each_member's_sign": {"agree": 0, "disagree": 2}, "on_each_pair's_order": {"agree": 0, "disagree": 0, "too_close_to_tell": 1}}, "PBE0-D3(BJ) against ωB97M-V": {"on_each_member's_sign": {"agree": 0, "disagree": 0, "too_close_to_tell": 2}, "on_each_pair's_order": {"agree": 0, "disagree": 0, "too_close_to_tell": 1}, "mean_difference": -0.175, "mean_absolute_difference_as_percent_of_the_mean_size": 102.9, "mean_absolute_difference_in_changes_between_members_as_percent_of_their_mean_size": null}, "r²SCAN-D4 against ωB97M-V": {"on_each_member's_sign": {"agree": 0, "disagree": 2}, "on_each_pair's_order": {"agree": 0, "disagree": 0, "too_close_to_tell": 1}, "mean_difference": -0.515, "mean_absolute_difference_as_percent_of_the_mean_size": 302.9, "mean_absolute_difference_in_changes_between_members_as_percent_of_their_mean_size": null}, "LC-ωPBE-D3(BJ) against ωB97M-V": {"on_each_member's_sign": {"agree": 2, "disagree": 0}, "on_each_pair's_order": {"agree": 0, "disagree": 0, "too_close_to_tell": 1}, "mean_difference": 0.09, "mean_absolute_difference_as_percent_of_the_mean_size": 52.9, "mean_absolute_difference_in_changes_between_members_as_percent_of_their_mean_size": null}}}]}